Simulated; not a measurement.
{"formula": "CsBaTaS4", "space_group": "P2_1/m", "property": "electric field gradients and quadrupole couplings", "method": {"name": "r²SCAN+rVV10", "program": "dft", "known_error": "In our tests on 74 crystals, 83 quadrupole couplings of various elements lay typically 10% from the measured ones, and within 25% four times in five, though small ones can be far off."}, "notes": ["The gradients are for atoms at rest. Vzz is the tensor's principal value of largest size. A coupling is the size of eQVzz/h, for the isotope's tabulated quadrupole moment Q (Stone, IAEA, INDC(NDS)-0833, 2021). A site's number counts its element's sites in the structure's order.", "Spin–orbit coupling is left out, which can move the gradients at and beside Ta. In our tests it moved some heavy elements' by next to nothing, and Bi's in Bi₂Se₃ by over half.", "The remaining notes are on the crystal's structure and ground state.", "The gap in r²SCAN+rVV10 is typically 20 to 30% too narrow, by our tests."], "caution": "Some of these results are doubtful; see the notes after them.", "structure": {"cell": {"a": 7.05, "b": 7.027, "c": 9.636, "beta": 108.9}, "sites": [["Cs", "2e", 0.1905, 0.25, 0.4234], ["Ba", "2e", 0.2734, 0.25, 0.96], ["Ta", "2e", 0.6919, 0.25, 0.8037], ["S", "2e", 0.8705, 0.25, 0.0473], ["S", "2e", 0.9006, 0.25, 0.6675], ["S", "4f", 0.5144, 0.006, 0.2421]], "relaxed_in": "r²SCAN+rVV10", "starting_structure": "a calculated one from the Alexandria database"}, "values": {"sites": {"Cs": {"Vzz_1e21_V_per_m2": 3.17, "asymmetry": 0.36, "isotope": "133Cs", "quadrupole_coupling_size_MHz": 0.263, "highest_NQR_line_MHz": 0.056}, "Ba": {"Vzz_1e21_V_per_m2": -6.46, "asymmetry": 0.83, "isotope": "137Ba", "quadrupole_coupling_size_MHz": 36.8, "highest_NQR_line_MHz": 20.4}, "Ta": {"Vzz_1e21_V_per_m2": -9.64, "asymmetry": 0.01, "isotope": "181Ta", "quadrupole_coupling_size_MHz": 739, "highest_NQR_line_MHz": 158}, "S1": {"Vzz_1e21_V_per_m2": -1.36, "asymmetry": 0.41, "Vzz_axis": "at 18° to its shortest bond (to Ta)", "isotope": "33S", "quadrupole_coupling_size_MHz": 2.27, "highest_NQR_line_MHz": 1.17}, "S2": {"Vzz_1e21_V_per_m2": 1.17, "asymmetry": 0.69, "Vzz_axis": "at 78° to its shortest bond (to Ta)", "isotope": "33S", "quadrupole_coupling_size_MHz": 1.97, "highest_NQR_line_MHz": 1.06}, "S3": {"Vzz_1e21_V_per_m2": -1.54, "asymmetry": 0.32, "Vzz_axis": "towards a neighbouring Ta", "isotope": "33S", "quadrupole_coupling_size_MHz": 2.59, "highest_NQR_line_MHz": 1.31}}}, "ground_state": {"method": "r²SCAN+rVV10", "program": "dft", "energy_above_hull_meV_per_atom": 22, "magnetic_order": "none"}, "notes_on_the_results": {"notes": ["By Löwdin's projections, S1's p orbital along the axis of Vzz holds 1.51 electrons, and the two across it 1.57 each on average; S2's p orbital along the axis of Vzz holds 1.56 electrons, and the two across it 1.54 each on average; S3's p orbital along the axis of Vzz holds 1.50 electrons, and the two across it 1.55 each on average. These counts move charge from anions to cations, so they compare only between sites with like neighbours, and to about 0.03 electron. In our tests an imbalance of under 0.2 electron followed the gradient poorly.", "Where the asymmetry is near 1, Vzz's sign and axis say little.", "The remaining notes are on the crystal's structure and ground state.", "The crystal lies 22 meV per atom above another structure of this formula, one built by analogy with a form of RbBaTaS₄, in space group Pnma."]}, "run_times": {"this_property": ["r²SCAN+rVV10 single point with electric field gradients (14 atoms, 90 k-points): 15 s on 16 vCPUs (Intel Xeon).", "r²SCAN+rVV10 single point (14 atoms, 90 k-points): 15 s on 16 vCPUs (Intel Xeon).", "Together these used 8.0 vCPU-minutes."]}}